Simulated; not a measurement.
{"formula": "CsFeCr2O8", "space_group": "C2/m", "property": "relaxed structure and formation energy", "method": {"name": "r²SCAN+U (U = 2.5 eV on Fe and 1 eV on Cr)", "program": "dft", "known_error": "On oxides and halides with a U in our tests, it missed measured formation enthalpies by 0.03 eV per atom and volumes by 1% on average. Its competing phases and elements may have used any of our builds. Put on one zero, their energies agreed within 0.13 meV per atom in nine of ten, but about one magnetic run in fifty ended in another state."}, "notes": ["A learned potential took the relaxation's first steps, and DFT finished it. No distortion of lower symmetry was looked for, except any that an order of spins or orbitals brings, so the crystal may be unstable against one.", "The hull is built from a list of measured and predicted phases of these elements, in the same method. Most of those were relaxed by a learned potential and then loosely by DFT, which in a few left the potential's cell as it was.", "The energies of the metals with a U, and of O₂, F₂ and Cl₂, each have a shift that is fitted to measured formation enthalpies.", "A label such as O1 counts that element's sites, in the structure's order.", "The formation energy is relative to bcc Cs, Fe's fitted energy, Cr's fitted energy and O₂'s fitted energy.", "Its gap is called direct or indirect in the zone of the magnetic cell, which is twice as large as the crystal's primitive cell and folds its bands.", "In our tests on oxides, the gap in r²SCAN with a U missed measured ones by 0.5 eV on average, and was about as often too wide as too narrow.", "r²SCAN+U can choose the wrong magnetic order, or give one to a crystal that really has none."], "values": {"formation_energy_eV_per_atom": -1.818, "energy_above_hull_meV_per_atom": 0, "band_gap_eV": 2.23, "gap_is_direct": true, "least_direct_gap_eV": 2.23, "density_g_per_cm3": 3.42, "volume_Å3_per_atom": 17.0, "magnetic_order": "antiferromagnetic", "kind_of_order_is_decided_in_this_method": true, "net_moment_μB_per_formula_unit": 0.0, "dimensions_of_bonding": 3, "is_polar": false, "nearest_neighbours_Å": {"Cr–O": 1.6, "Fe–O": 1.99, "Cs–O": 3.15}, "neighbours": {"Cs": "10 O (4 at 3.15, 2 at 3.20 and 4 at 3.29 Å)", "Fe": "6 O at 1.99 Å [FeO₆ octahedron]", "Cr": "4 O (1 at 1.60, 1 at 1.64 and 2 at 1.66 Å) [CrO₄ tetrahedron]", "O1": "1 Cr at 1.64 Å and 1 Fe at 1.99 Å (Cr–O–Fe 151°)", "O2": "1 Cr at 1.60 Å and 3 Cs (1 at 3.20 and 2 at 3.29 Å)", "O3": "1 Cr at 1.66 Å, 1 Fe at 1.99 Å (Cr–O–Fe 138°) and 1 Cs at 3.15 Å"}, "shortest_distances_of_other_pairs_Å": {"Fe–Cr": 3.42, "Cs–Cr": 3.89}, "lowest_mixture_of_other_formulas": [{"formula": "CsCr3O8", "space_group": "C2/m", "share_of_atoms": 0.5, "formation_energy_eV_per_atom": -1.967, "structure_is_by_analogy": true}, {"formula": "Cs2Cr2O7", "space_group": "C2/c", "share_of_atoms": 0.229, "formation_energy_eV_per_atom": -1.953, "structure_is_by_analogy": true}, {"formula": "Fe2O3", "space_group": "R-3c", "share_of_atoms": 0.208, "formation_energy_eV_per_atom": -1.703, "structure_is_from": "the Materials Project"}, {"formula": "O2", "share_of_atoms": 0.062}], "energy_above_that_mixture_meV_per_atom": -32}, "structure": {"cell": {"a": 8.799, "b": 5.508, "c": 8.467, "beta": 95.96}, "sites": [["Cs", "2a", 0, 0, 0], ["Fe", "2c", 0, 0, 0.5], ["Cr", "4i", 0.3753, 0, 0.6884], ["O", "4i", 0.2251, 0, 0.557], ["O", "4i", 0.3268, 0, 0.8655], ["O", "8j", 0.0209, 0.2527, 0.335]], "relaxed_in": "r²SCAN+U (U = 2.5 eV on Fe and 1 eV on Cr)", "before_relaxation": {"source": "a guess, made by putting other elements into another crystal's structure, and relaxing or resizing it with learned potentials", "space_group": "C2/m", "cell": {"a": 9.001, "b": 5.42, "c": 8.452, "beta": 94.15}, "sites": [["Cs", "2a", 0, 0, 0], ["Fe", "2c", 0, 0, 0.5], ["Cr", "4i", 0.3635, 0, 0.6907], ["O", "4i", 0.2128, 0, 0.568], ["O", "4i", 0.3207, 0, 0.8725], ["O", "8j", 0.0349, 0.2491, 0.3377]]}}, "notes_on_the_results": {"notes": ["Through its 6 O, Fe shares corners with 6 Cr. Through its 4 O, Cr shares corners with 3 Fe. That count leaves out Cs.", "The CsCr₃O₈ in the mixture lies 6 meV per atom below a measured form, which is in space group Pnma (COD 1542252).", "Another structure of this formula, one from Alexandria in space group P-3, lies 3 meV per atom above the crystal, which counts as a tie, and its volume is about 2% smaller.", "Occupations of the d shells' natural orbitals, out of 1 for each spin, with U = 1 eV on Cr and 2.5 eV on Fe: Fe, majority 0.99 × 3, 0.98 × 2 and minority 0.24, 0.23, 0.10, 0.09, 0.08; Cr, majority 0.45, 0.44, 0.43 × 3 and minority 0.44 × 3, 0.43, 0.40."]}, "run_times": {"relaxation_and_ground_state": ["The learned potential PET-OMat, first guess at the structure, which DFT may not use (12 atoms): 8 s on 4 vCPUs (AMD EPYC).", "r²SCAN+U single point, 10 runs: from 8 s (12 atoms, 48 k-points, light settings) to 47 s (24 atoms, 25 k-points, spin-polarised, light settings) on 4 vCPUs (Intel Xeon), summing to 4.3 min.", "r²SCAN+U single point, 5 runs (spin-polarised): from 9 s (24 atoms, 120 k-points) to 19 s (12 atoms, 240 k-points) on 16 vCPUs, summing to 78 s.", "r²SCAN+U relaxation (12 atoms, 50 k-points, spin-polarised, 7 steps): 16 s on 16 vCPUs (Intel Xeon).", "r²SCAN+U single point with band energies, 2 runs (24 atoms, 120 k-points, spin-polarised): 25 s (bands at 74 k-points) and 37 s (bands at 21 k-points) on 16 vCPUs.", "Together these used 60 vCPU-minutes."]}}